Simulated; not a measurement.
{"formula": "Zr6RhSe2", "space_group": "P-62m", "property": "Bader charges", "method": {"name": "r²SCAN, with Bader's analysis of the density", "program": "our DFT code", "known_error": "In our tests on over 100 crystals, our DFT code's and VASP's mean charges of an element differed by 0.01 e in the median, and by about 0.3 e at most, in perchlorates, where our DFT code's match a calculation with all the electrons."}, "notes": ["Sites are numbered by element in the order of the structure's list, and are given only where an element's atoms differ by 0.05 e or more.", "A Bader charge is not an oxidation state: in a salt it's usually smaller, and in an alloy it also counts how the atoms share the space.", "Our own script averages the atoms' charges, and gives any maximum of the density on a bond between two like atoms of a non-metal or metalloid to those atoms.", "Electrons between the atoms, as in an electride, count as an atom's unless the density has a maximum there."], "caution": "The crystal's structure or ground state is in some doubt; see the notes after the results.", "values": {"mean_charges_e": {"Zr": 0.93, "Rh": -2.32, "Se": -1.64}, "charges_of_unlike_sites_e": {"Zr1": 0.84, "Zr2": 1.03}, "mean_basin_volumes_Å3": {"Zr": 17.7, "Rh": 24.8, "Se": 24.5}}, "structure": {"cell": {"a": 7.562, "c": 3.625}, "sites": [["Zr", "3f", 0.4161, 0, 0], ["Zr", "3g", 0.746, 0, 0.5], ["Rh", "1a", 0, 0, 0], ["Se", "2d", "1/3", "2/3", 0.5]], "relaxed_in": "r²SCAN", "starting_structure": "a calculated one from the Alexandria database"}, "ground_state": {"method": "r²SCAN", "program": "our DFT code", "energy_above_hull_meV_per_atom": 43, "magnetic_order": "none"}, "notes_on_the_results": {"notes": ["The remaining notes are on the crystal's structure and ground state.", "The crystal lies 43 meV per atom above another structure of this formula, one built by analogy with a form of Zr₆FeSe₂, in space group Pnnm."]}, "run_times": {"this_property": ["Our DFT code, r²SCAN single point with Bader charges (9 atoms, 686 k-points): 60 s on 4 vCPUs (Intel Xeon)."]}}